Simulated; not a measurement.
{"film": "amorphous In–Zn oxide (In:Zn = 1:3)", "defect": "none", "method": "Plane-wave PAW DFT in VASP 6.6.1, with the potentials In_d, Ga_d_GW, Zn, O and H, at 450 eV, in a periodic amorphous cell of about 72 metal atoms, made self-consistent at the one k-point (¼, ¼, ¼). Each run begins with a rough one in PBEsol, which in a charged cell gives a BRMIX warning, as it starts from neutral atoms. Every run is a single point at a structure that r²SCAN relaxed in our DFT code, in a cell that a learned potential had quenched. The O K edge is the absorption of X-rays by one O's 1s electron, in the dipole approximation, as the mean of three polarisations. The cell is made self-consistent, without spin, with a whole 1s electron or half of one taken from that O and from the cell, in the meta-GGA r²SCAN or LAK. With that density held, the empty levels are found at four special k-points. A line's energy is its level, plus the cost in total energy of the whole hole in the same functional, plus one constant for each method, which puts crystalline ZnO's highest peak at 537.6 eV, the median of seven published spectra, which span 1.1 eV. Lines are Gaussians, 1 eV wide at half height, and there are no vibrations or excitations of a second electron. Everything is for 528 to 548 eV. The edge is where the cross-section first reaches 0.25 Mb, the mean energy is weighted by it, and a peak is a maximum that stands out by 3% of the highest. An initial-state shift is the depth of r²SCAN's 1s level with no hole, less the mean in the perfect cell. The O were drawn at random. In, Ga and Zn count as bonded to O within 2.65, 2.35 and 2.5 Å, and to H within 2.45, 2.2 and 2.25, and H to O within 1.3.", "film's_making": "The film is modelled by 7 cubic, periodic and stoichiometric cells of 153 atoms, with no surface and no hydrogen of their own. A learned potential cooled each from a melt, at 30 K/ps from 1,900 to 700 K, at no pressure. Most compositions were cooled more slowly, but those like this one then tend to crystallise. 3 more of this film's cells were dropped for beginning to crystallise. r²SCAN relaxed the cells to zero pressure, though a cube keeps a shear stress of about 1 GPa, and aged them: it put a vacancy (neutral, and +2) or a proton at each O, or a hydride beside each metal atom, relaxed, undid that and relaxed again, and kept any form that was over 0.04 eV lower with no O–O or metal–metal bond. A wider search can still find lower ones. A sputtered or ALD film isn't made so, and its structure may differ.", "known_errors": "At three sites in r²SCAN with a whole hole, a 3×3×3 mesh in place of the four k-points changed the cross-section by 1% on average, and moved the edge and peaks by at most 0.1 eV, though a faint peak can come or go. No larger cell was tried, and no second code has repeated a spectrum.", "lab_check": "Six measured peaks of crystalline β-Ga₂O₃, In₂O₃ and Mg(OH)₂ were compared with our nearest ones. On the scale that we had fixed beforehand, from the highest peaks of ZnO and MgO, r²SCAN's with a whole hole were 1.0 eV off on average, or 30% of the peaks' spacing, which misses our bar of 15%. That matched different peaks of MgO, so after seeing the spectra we set the scale here on ZnO alone. On it the miss is 0.5 eV (15%) with a whole hole in either functional, which is no fresh test. Half a hole does as well on the oxides, but gives no separate first peak in the hydroxide. The heights weren't checked, and we found no measured spectrum of a film like these or of a defect.", "series": "O K edges: perfect cells of amorphous In–Zn oxide (In:Zn = 1:3)", "cell": {"name": "cell 6", "atoms": "In18 Zn54 O81", "side_Å": 12.46, "film's_density_g/cm³": 6.03}, "atoms": [{"O": "atom 119", "neighbours_(and_how_many_O_each_metal_has)": "Zn at 1.93 Å (4 O), Zn at 1.97 Å (4 O), In at 2.15 Å (5 O), In at 2.24 Å (6 O)", "initial-state_shift_in_r²SCAN_eV": 0.53, "cross-section_in_Mb_at_every_0.5_eV_from_528_eV": {"r²SCAN, whole hole": "0.00 0.00 0.00 0.00 0.00 0.00 0.01 0.05 0.13 0.30 0.54 0.80 1.11 1.30 1.22 1.09 1.00 0.89 0.85 0.82 0.70 0.65 0.60 0.51 0.44 0.41 0.37 0.31 0.30 0.29 0.27 0.27 0.29 0.30 0.29 0.29 0.32 0.35 0.32 0.31 0.31"}, "peaks_in_eV_(and_Mb)": {"r²SCAN, whole hole": "534.6 (1.30), 546.5 (0.35)", "r²SCAN, half a hole": "535.4 (1.24), 536.9 (1.17), 546.1 (0.38)", "LAK, whole hole": "534.6 (1.31)"}, "edge_eV": {"r²SCAN, whole hole": 532.39, "r²SCAN, half a hole": 532.21, "LAK, whole hole": 532.35}, "mean_energy_eV": {"r²SCAN, whole hole": 538.17, "r²SCAN, half a hole": 538.37, "LAK, whole hole": 538.11}}, {"O": "atom 118", "neighbours_(and_how_many_O_each_metal_has)": "Zn at 1.89 Å (4 O), Zn at 1.93 Å (4 O), Zn at 2.09 Å (4 O), In at 2.11 Å (5 O)", "initial-state_shift_in_r²SCAN_eV": -0.15, "cross-section_in_Mb_at_every_0.5_eV_from_528_eV": {"r²SCAN, whole hole": "0.00 0.00 0.00 0.00 0.00 0.01 0.05 0.13 0.27 0.44 0.64 0.83 0.92 0.88 0.79 0.68 0.59 0.59 0.72 0.77 0.75 0.80 0.83 0.76 0.60 0.50 0.47 0.47 0.50 0.51 0.52 0.51 0.45 0.40 0.39 0.40 0.41 0.40 0.38 0.37 0.39"}, "peaks_in_eV_(and_Mb)": {"r²SCAN, whole hole": "534.0 (0.92), 538.9 (0.83), 543.2 (0.52)", "r²SCAN, half a hole": "534.5 (0.91), 538.9 (1.02), 543.0 (0.68), 545.7 (0.50)", "LAK, whole hole": "533.9 (0.90), 537.3 (0.75), 539.0 (0.80), 543.2 (0.50)"}, "edge_eV": {"r²SCAN, whole hole": 531.94, "r²SCAN, half a hole": 531.76, "LAK, whole hole": 531.85}, "mean_energy_eV": {"r²SCAN, whole hole": 538.96, "r²SCAN, half a hole": 539.19, "LAK, whole hole": 538.91}}, {"O": "atom 147", "neighbours_(and_how_many_O_each_metal_has)": "Zn at 1.91 Å (4 O), Zn at 1.92 Å (4 O), In at 2.09 Å (6 O)", "initial-state_shift_in_r²SCAN_eV": -0.3, "cross-section_in_Mb_at_every_0.5_eV_from_528_eV": {"r²SCAN, whole hole": "0.00 0.00 0.00 0.00 0.01 0.03 0.09 0.20 0.36 0.54 0.79 1.00 1.04 0.94 0.85 0.81 0.86 0.84 0.74 0.68 0.65 0.58 0.48 0.42 0.38 0.37 0.35 0.32 0.31 0.28 0.26 0.29 0.34 0.36 0.35 0.36 0.39 0.42 0.42 0.42 0.44"}, "peaks_in_eV_(and_Mb)": {"r²SCAN, whole hole": "533.8 (1.05), 536.2 (0.87)", "r²SCAN, half a hole": "534.0 (1.03), 536.3 (1.10)", "LAK, whole hole": "533.7 (1.05), 536.1 (0.84)"}, "edge_eV": {"r²SCAN, whole hole": 531.65, "r²SCAN, half a hole": 531.56, "LAK, whole hole": 531.6}, "mean_energy_eV": {"r²SCAN, whole hole": 538.28, "r²SCAN, half a hole": 538.38, "LAK, whole hole": 538.22}}, {"O": "atom 96", "neighbours_(and_how_many_O_each_metal_has)": "Zn at 2.01 Å (4 O), Zn at 2.01 Å (5 O), In at 2.09 Å (5 O), Zn at 2.10 Å (4 O)", "initial-state_shift_in_r²SCAN_eV": 0.12, "cross-section_in_Mb_at_every_0.5_eV_from_528_eV": {"r²SCAN, whole hole": "0.00 0.00 0.00 0.00 0.01 0.04 0.11 0.22 0.39 0.57 0.67 0.80 0.96 1.04 1.09 0.96 0.74 0.66 0.71 0.65 0.58 0.57 0.53 0.45 0.40 0.40 0.40 0.42 0.47 0.50 0.46 0.43 0.44 0.45 0.42 0.39 0.40 0.43 0.46 0.45 0.43"}, "peaks_in_eV_(and_Mb)": {"r²SCAN, whole hole": "534.9 (1.09), 537.0 (0.71), 542.4 (0.50), 547.1 (0.47)", "r²SCAN, half a hole": "534.9 (1.23), 536.7 (0.91), 542.1 (0.58), 546.6 (0.54)", "LAK, whole hole": "534.8 (1.05), 537.0 (0.67), 542.4 (0.48), 544.4 (0.45), 547.0 (0.46)"}, "edge_eV": {"r²SCAN, whole hole": 531.6, "r²SCAN, half a hole": 531.34, "LAK, whole hole": 531.54}, "mean_energy_eV": {"r²SCAN, whole hole": 538.64, "r²SCAN, half a hole": 538.75, "LAK, whole hole": 538.57}}, {"O": "atom 122", "neighbours_(and_how_many_O_each_metal_has)": "Zn at 1.88 Å (4 O), Zn at 1.94 Å (4 O), Zn at 1.97 Å (4 O), Zn at 1.99 Å (4 O)", "initial-state_shift_in_r²SCAN_eV": 0.2, "cross-section_in_Mb_at_every_0.5_eV_from_528_eV": {"r²SCAN, whole hole": "0.00 0.00 0.00 0.00 0.00 0.00 0.02 0.06 0.16 0.28 0.47 0.71 0.78 0.71 0.76 0.93 1.13 1.16 1.13 1.13 1.06 0.90 0.66 0.47 0.39 0.37 0.38 0.39 0.36 0.36 0.37 0.36 0.37 0.40 0.39 0.36 0.32 0.30 0.30 0.31 0.32"}, "peaks_in_eV_(and_Mb)": {"r²SCAN, whole hole": "533.9 (0.79), 536.3 (1.17), 544.6 (0.40)", "r²SCAN, half a hole": "537.9 (1.53)", "LAK, whole hole": "533.7 (0.76), 536.2 (1.17), 544.7 (0.39)"}, "edge_eV": {"r²SCAN, whole hole": 532.38, "r²SCAN, half a hole": 532.27, "LAK, whole hole": 532.25}, "mean_energy_eV": {"r²SCAN, whole hole": 538.61, "r²SCAN, half a hole": 538.91, "LAK, whole hole": 538.53}}, {"O": "atom 107", "neighbours_(and_how_many_O_each_metal_has)": "Zn at 1.95 Å (4 O), Zn at 2.14 Å (5 O), In at 2.24 Å (5 O), In at 2.27 Å (6 O)", "initial-state_shift_in_r²SCAN_eV": 0.15, "cross-section_in_Mb_at_every_0.5_eV_from_528_eV": {"r²SCAN, whole hole": "0.00 0.00 0.00 0.00 0.01 0.03 0.09 0.23 0.49 0.75 0.86 0.91 0.89 0.88 0.93 0.85 0.77 0.82 0.87 0.79 0.67 0.59 0.51 0.45 0.42 0.41 0.44 0.45 0.41 0.36 0.32 0.30 0.28 0.24 0.24 0.25 0.26 0.28 0.31 0.34 0.36"}, "peaks_in_eV_(and_Mb)": {"r²SCAN, whole hole": "533.6 (0.91), 535.0 (0.93), 537.0 (0.87), 541.3 (0.45)", "r²SCAN, half a hole": "534.7 (1.09), 536.8 (1.16), 541.0 (0.60)", "LAK, whole hole": "533.6 (0.89), 535.0 (0.93), 536.9 (0.82), 541.3 (0.45)"}, "edge_eV": {"r²SCAN, whole hole": 531.56, "r²SCAN, half a hole": 531.33, "LAK, whole hole": 531.5}, "mean_energy_eV": {"r²SCAN, whole hole": 537.93, "r²SCAN, half a hole": 538.03, "LAK, whole hole": 537.9}}, {"O": "atom 78", "neighbours_(and_how_many_O_each_metal_has)": "Zn at 1.98 Å (4 O), Zn at 2.02 Å (4 O), In at 2.17 Å (5 O), In at 2.37 Å (6 O)", "initial-state_shift_in_r²SCAN_eV": 0.44, "cross-section_in_Mb_at_every_0.5_eV_from_528_eV": {"r²SCAN, whole hole": "0.00 0.00 0.00 0.00 0.00 0.02 0.09 0.25 0.48 0.68 0.84 0.92 0.90 0.86 0.84 0.84 0.81 0.84 0.88 0.79 0.62 0.55 0.56 0.52 0.42 0.37 0.39 0.42 0.40 0.39 0.39 0.39 0.35 0.29 0.26 0.26 0.29 0.32 0.32 0.34 0.36"}, "peaks_in_eV_(and_Mb)": {"r²SCAN, whole hole": "533.6 (0.92), 537.0 (0.88), 541.4 (0.42)", "r²SCAN, half a hole": "536.9 (1.10), 541.1 (0.54)", "LAK, whole hole": "533.6 (0.91), 536.9 (0.85), 541.5 (0.41)"}, "edge_eV": {"r²SCAN, whole hole": 531.51, "r²SCAN, half a hole": 531.28, "LAK, whole hole": 531.43}, "mean_energy_eV": {"r²SCAN, whole hole": 538.07, "r²SCAN, half a hole": 538.19, "LAK, whole hole": 538.02}}, {"O": "atom 143", "neighbours_(and_how_many_O_each_metal_has)": "Zn at 2.02 Å (4 O), Zn at 2.03 Å (4 O), In at 2.20 Å (5 O), In at 2.24 Å (6 O)", "initial-state_shift_in_r²SCAN_eV": -0.04, "cross-section_in_Mb_at_every_0.5_eV_from_528_eV": {"r²SCAN, whole hole": "0.00 0.00 0.00 0.00 0.01 0.03 0.10 0.25 0.46 0.70 0.94 0.96 0.84 0.76 0.79 0.79 0.79 0.75 0.66 0.69 0.72 0.65 0.63 0.61 0.55 0.46 0.41 0.38 0.36 0.37 0.38 0.37 0.39 0.42 0.42 0.39 0.38 0.36 0.32 0.29 0.30"}, "peaks_in_eV_(and_Mb)": {"r²SCAN, whole hole": "533.3 (0.98), 535.2 (0.80), 537.9 (0.72), 544.8 (0.42)", "r²SCAN, half a hole": "533.3 (0.94), 536.1 (0.96), 539.0 (0.83), 544.4 (0.49)", "LAK, whole hole": "533.2 (0.97), 535.1 (0.78), 537.9 (0.70), 544.7 (0.42)"}, "edge_eV": {"r²SCAN, whole hole": 531.49, "r²SCAN, half a hole": 531.27, "LAK, whole hole": 531.43}, "mean_energy_eV": {"r²SCAN, whole hole": 538.3, "r²SCAN, half a hole": 538.43, "LAK, whole hole": 538.27}}], "mean_spectrum_of_those_atoms": {"cross-section_in_Mb_at_every_0.5_eV_from_528_eV": {"r²SCAN, whole hole": "0.00 0.00 0.00 0.00 0.00 0.02 0.07 0.17 0.34 0.53 0.72 0.87 0.93 0.92 0.91 0.87 0.84 0.82 0.82 0.79 0.72 0.66 0.60 0.53 0.45 0.41 0.40 0.40 0.39 0.38 0.37 0.36 0.36 0.36 0.34 0.34 0.35 0.36 0.35 0.35 0.36", "r²SCAN, half a hole": "0.00 0.00 0.00 0.00 0.02 0.06 0.13 0.24 0.38 0.54 0.70 0.82 0.90 0.96 0.96 0.94 0.95 1.00 1.04 0.99 0.93 0.88 0.79 0.67 0.59 0.55 0.53 0.51 0.49 0.46 0.45 0.44 0.43 0.41 0.39 0.39 0.40 0.40 0.39 0.40 0.41", "LAK, whole hole": "0.00 0.00 0.00 0.00 0.01 0.03 0.08 0.19 0.36 0.55 0.73 0.87 0.92 0.91 0.89 0.84 0.80 0.79 0.79 0.75 0.68 0.62 0.57 0.50 0.43 0.40 0.39 0.38 0.38 0.37 0.36 0.35 0.36 0.35 0.34 0.33 0.34 0.35 0.35 0.35 0.36"}, "peaks_in_eV_(and_Mb)": {"r²SCAN, whole hole": "534.1 (0.93)", "r²SCAN, half a hole": "534.8 (0.97), 536.9 (1.04)", "LAK, whole hole": "534.0 (0.92)"}, "edge_eV": {"r²SCAN, whole hole": 531.74, "r²SCAN, half a hole": 531.55, "LAK, whole hole": 531.68}, "mean_energy_eV": {"r²SCAN, whole hole": 538.38, "r²SCAN, half a hole": 538.53, "LAK, whole hole": 538.32}}, "run_times": ["r²SCAN ground state, with core levels and field gradients, in VASP (153 atoms): 536 s on 16 vCPUs (Intel Xeon).", "r²SCAN single point with a core hole, and its absorption at that density, in VASP, 8 runs (153 atoms): 1,065 to 3,948 s each on 16 vCPUs (AMD EPYC, Intel Xeon).", "r²SCAN single point with half a core hole, and its absorption at that density, in VASP, 8 runs (153 atoms): 1,154 to 2,255 s each on 16 vCPUs (AMD EPYC, Intel Xeon).", "LAK single point with a core hole, and its absorption at that density, in VASP, 8 runs (153 atoms): 1,165 to 4,574 s each on 16 vCPUs (AMD EPYC, Intel Xeon).", "LAK ground state, with core levels and field gradients, in VASP (153 atoms): 790 s on 16 vCPUs (AMD EPYC)."]}